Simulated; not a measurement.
{"material": "amorphous Sn₄₅Al₂₈In₂₇ oxide", "nominal_atomic_percent": {"Al": 10.28, "In": 9.91, "O": 63.3, "Sn": 16.51}, "how_its_cells_were_made": "The learned potential PET-MAD-S 1.6 cooled 6 melts of about 99 atoms (starting temperature 3700 to 4100 K) at 81 to 90 K/ps, with its pressure corrected to DFT's, to 45% of their starting temperature, and then to 300 K in a few ps. VASP, in r²SCAN+rVV10 without spin, then relaxed each glass's atoms and volume at 0 K. Springs kept the hot anions from pairing. So fast a quench leaves more disorder than a real glass has, and the composition may really crystallise or unmix.", "cells": 6, "density": {"method": "The volume that VASP's r²SCAN+rVV10 gave after the learned potential's quench.", "known_error": "It was 4% from the measured density (root mean square) in 45 oxide glasses and dense films.", "g_per_cm3": 5.9}, "thermal_conductivity": {"method": "Calculated by the harmonic theory of Allen and Feldman, in r²SCAN+rVV10 without spin, by our plane-wave PAW DFT code. That relaxed each cell's atoms again at its volume, to 0.003 eV/Å, and found its force constants by perturbation theory, at 500 eV and Γ. They were interpolated to 4×4×4 wavevectors, with the long-ranged forces of the Born charges. A mode's diffusivity sums its couplings to the others by the heat flux, and we gave that sum's delta function a Gaussian's standard deviation of 1.2 meV, which is four spacings of the lower half of the modes. The modes have Bose–Einstein statistics, and the structure is frozen at every temperature. Anharmonicity, the long free paths of sound waves, any electrons' heat and a film's interfaces are left out.", "known_error": "It usually reads low, and it failed its check on films. For about 55 bulk oxide glasses at room temperature, it gave a median 0.8 of the measured value, and 0.65 to 1.1 for eight in ten. About a quarter of those were measured as diffusivities, which we multiplied by our own heat capacities. For 19 oxide and nitride films the median was 0.8 too, but that range was 0.5 to 1.6, and it predicted the changes between one laboratory's films no better than assuming none. In–Zn and In–Ga–Zn oxides read 0.45 to 0.75, and no oxide of Hf or Zr could be checked. Other temperatures are nearly unchecked, and the cold values can be much lower still, as Si₃N₄'s was at 100 K.", "numerical_tests": "In tests on three to fourteen oxide cells each, other k-points, a higher cutoff or HSE06 moved the value at 300 K by under 2%. Twice the atoms moved Al₂O₃'s by 2%, and SiO₂'s by −1 ± 8%. VASP's force constants, with our own sum, agreed within 3% in two cells.", "at_300_k_w_per_m_k": 0.813, "its_standard_error_over_the_cells": 0.01, "by_cell_at_300_k_w_per_m_k": {"1": 0.777, "2": 0.814, "3": 0.788, "4": 0.864, "5": 0.808, "6": 0.829}, "thermal_diffusivity_at_300_k_mm2_per_s": 0.33, "by_temperature_w_per_m_k": {"100 K": 0.414, "150 K": 0.567, "200 K": 0.678, "250 K": 0.757, "300 K": 0.813, "400 K": 0.884, "500 K": 0.924, "600 K": 0.948}}, "minimum_thermal_conductivity": {"method": "Cahill and Pohl's formula, for comparison, with the speeds of sound from Voigt's averages of VASP's r²SCAN+rVV10 elastic constants. For those a learned potential proposed how the ions follow a strain.", "known_error": "For about 75 oxides and nitrides, the value at 300 K was a median 1.0 times the measured one, and 0.7 to 1.6 for eight in ten. Such cells' Young's moduli average about a fifth under the measured ones, so the speeds are probably a tenth low.", "longitudinal_and_transverse_speeds_km_per_s": [5.61, 2.88], "at_300_k_w_per_m_k": 1.0, "at_high_temperature_w_per_m_k": 1.2}, "thermodynamics": {"method": "Our harmonic sums over the same r²SCAN+rVV10 modes of our DFT code, at constant volume.", "known_error": "They weren't checked against measurements. They leave out anharmonicity, expansion, the glass transition and the configurational entropy.", "heat_capacity_j_per_g_k": {"100 K": 0.165, "150 K": 0.252, "200 K": 0.323, "250 K": 0.377, "300 K": 0.418, "400 K": 0.47, "500 K": 0.501, "600 K": 0.519}, "vibrational_entropy_at_300_k_j_per_k_and_mole_of_atoms": 18.6, "zero_point_energy_mev_per_atom": 72.3}, "vibrations": {"method": "Our sums over the same harmonic r²SCAN+rVV10 modes and Allen–Feldman diffusivities of our DFT code, with the cells pooled. A participation ratio is 1 where all atoms share a mode's energy equally.", "known_error": "They weren't checked against measurements. In four cells of various glasses, VASP's wavenumbers agreed within about 5 cm⁻¹ (root mean square). So small a cell describes the lowest band poorly, and overstates a localised mode's participation ratio.", "columns": ["per cent of the modes", "their mean diffusivity in mm²/s", "per cent of the conductivity at 300 K", "their mean participation ratio at Γ", "per cent of the infrared intensity at Γ, by the Born charges of every cell"], "by_wavenumber_per_cm": {"0 to 50": [1.1, 1.085, 5.1, 0.13, 0.1], "50 to 100": [6.5, 0.53, 14.1, 0.22, 1.1], "100 to 150": [9.0, 0.442, 15.9, 0.28, 1.6], "150 to 200": [9.0, 0.391, 13.7, 0.34, 3.7], "200 to 250": [8.5, 0.334, 10.6, 0.38, 5.8], "250 to 300": [7.3, 0.287, 7.5, 0.4, 7.1], "300 to 350": [7.0, 0.26, 6.1, 0.38, 7.1], "350 to 400": [6.6, 0.241, 5.0, 0.34, 7.6], "400 to 450": [6.5, 0.246, 4.7, 0.34, 8.2], "450 to 500": [6.1, 0.241, 4.0, 0.31, 9.7], "500 to 550": [5.9, 0.23, 3.4, 0.28, 8.6], "550 to 600": [5.7, 0.234, 3.0, 0.27, 10.3], "600 to 650": [5.4, 0.245, 2.7, 0.25, 9.7], "650 to 700": [4.5, 0.215, 1.8, 0.21, 5.8], "700 to 750": [3.7, 0.19, 1.2, 0.17, 4.8], "750 to 800": [3.4, 0.129, 0.6, 0.12, 3.3], "800 to 850": [2.4, 0.11, 0.3, 0.08, 3.5], "850 to 900": [1.0, 0.086, 0.1, 0.05, 1.4], "900 to 950": [0.3, 0.015, 0.0, 0.02, 0.5]}}, "dielectric_response": {"method": "Perturbation theory in r²SCAN+rVV10 by our DFT code, on a shifted 2×2×2 mesh, with the ions' part from the harmonic modes at Γ. One soft mode can dominate that part in a cell, so these are medians over every cell.", "known_error": "These weren't themselves checked against measurements. In 356 oxide cells both constants were a median 2% above those of a method in VASP, whose static constant erred by about 25% against measured oxides. That one was 1.6 to 1.8 times too high for five of nine films with much La or Zr, and only 0.4 to 0.6 of the four highest measured constants, those of Nb₂O₅, SrTa₂O₆, LaLuO₃ and a bismuth borate.", "electronic_dielectric_constant": 3.93, "static_dielectric_constant": 14.1, "mean_born_charges_e": {"Al": 2.94, "In": 3.31, "O": -2.04, "Sn": 4.02}}, "run_times": ["r²SCAN+rVV10 relaxation, perturbation theory with a field and Allen–Feldman sums in our DFT code, 6 runs (98 to 101 atoms): 451 to 580 s each on 16 vCPUs (AMD EPYC)."]}